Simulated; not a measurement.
{"formula": "Mg5Rh6Zn", "space_group": "Immm", "property": "optical response and colour of a metal", "method": {"name": "r²SCAN", "program": "dft", "known_error": "In our tests on 21 metals, its reflectance near 633 nm missed the measured one by 4 percentage points in the median, but by 19 to 28 in copper, TiN and AuAl₂, and in an earlier test by 38 in VN."}, "notes": ["The spectrum is that of independent particles, without local fields or spin–orbit coupling. The free electrons' damping isn't calculated, but taken as 0.1 eV. The transitions between bands are smeared by 0.1 eV, and their lifetimes, which would smooth peaks and dips, are left out.", "A reflectance is a flat surface's at normal incidence, and the colour is that of its mirror reflection in daylight. They and ε are means over polarisations. The film is free-standing and has that mean ε, and the sunlight is AM1.5G. The sphere is far smaller than the wavelength, and a value for a range is a mean over photon energy.", "The lowest plasmon is taken as the first energy at which ε₁ rises through zero with an ε₂ under 2, or under 5 if that zero is sharp. The strongest peak of energy loss can lie far higher. Over 8 eV ε₁ often grazes zero, so the plasmon can be many eV wide, and another zero could have counted. Its energy hasn't been tested against measurement."], "values": {"unscreened_plasma_energy_of_free_electrons_eV": 6.34, "least_unscreened_plasma_energy_over_polarisations_eV": 6.05, "polarisation_of_plasmon_and_onset": "none, as they are those of the mean ε", "lowest_plasmon_eV": 15.62, "interband_onset_eV": null, "reflectance_percent": {"450 nm": 50, "550 nm": 50, "633 nm": 54, "650 nm": 56}, "permittivity_at_633_nm": {"ε1": -4.6, "ε2": 9.8}, "interband_ε2": {"0.5 eV": 49, "0.75 eV": 23, "1 eV": 14, "1.25 eV": 11, "1.5 eV": 9.2, "2 eV": 9.6, "3 eV": 9.7, "5 eV": 6.0}, "plasmonic_quality_−ε1/ε2_at_633_nm": 0.47, "colour_CIELAB": {"L*": 77, "a*": 3, "b*": 1, "C*": 3}, "sunlight_absorbed_by_an_opaque_piece_percent": 32, "daylight_through_a_10_nm_film_percent": 37, "width_of_hyperbolic_range_eV": 0.0, "absorption_of_a_small_sphere_in_water_um2_per_um3": {"400 to 700 nm": 25, "700 to 1350 nm": 5.3}, "mean_interband_ε2_from_800_to_2500_nm": 18}, "structure": {"cell": {"a": 4.344, "b": 6.14, "c": 13.027}, "sites": [["Mg", "2a", 0, 0, 0], ["Mg", "4i", 0, 0, 0.3304], ["Mg", "4j", 0.5, 0, 0.1653], ["Rh", "4h", 0, 0.2397, 0.5], ["Rh", "8l", 0, 0.2549, 0.1638], ["Zn", "2d", 0.5, 0, 0.5]], "relaxed_in": "r²SCAN", "starting_structure": "a calculated one from the Alexandria database"}, "ground_state": {"method": "r²SCAN", "program": "dft", "energy_above_hull_meV_per_atom": 0, "magnetic_order": "none"}, "notes_on_the_results": {"notes": ["The free electrons' plasma energy is 6.34 eV (6.5 along a, 6.5 along b and 6.1 along c). The mean ε₁ first rises through zero at 4.66 eV, but with an ε₂ of 4.8 that is too damped to count as a plasmon. With such a loss a zero counts only if its width is under a fifth of its energy, and this one's width is 1.99 eV. The lowest zero that is sharp, or has little loss, is the plasmon at 15.62 eV.", "Up to 8 eV, the mean ε₂ of the transitions between bands has local peaks of 11 at 2.5 eV and 6.4 at 5.2 eV. It is already over 1 at 0.3 eV, the lowest energy that is looked at, so no onset is given. A clear window, in which it stays under 1 just above the plasmon, is looked for only where the plasmon lies under 5 eV.", "Between 0.5 and 5 eV, a small sphere of it in water absorbs with its most prominent peak at 4.48 eV, where its cross-section for each volume is 73 μm² per μm³ and ε is −0.75 + 4.7i. The sphere's plasmon needs ε₁ near −3.5 and a small ε₂.", "From 4.61 eV to 4.78 eV, ε₁ is negative for one polarisation and positive for another, and that is the widest of several such stretches. But to count as hyperbolic it has to be larger in size than ε₂ in both, and no such range is 0.05 eV wide. Within that stretch it comes nearest at 4.69 eV, where ε is 0.43 + 4.9i along a, −0.49 + 4.8i along b and 0.49 + 4.9i along c."]}, "run_times": {"this_property": ["r²SCAN single point with independent-particle optics (12 atoms, 360 k-points, 180-point k-mesh for the optics, 169 bands, k·p interpolation between the k-points): 4.0 min on 4 vCPUs (AMD EPYC)."]}}